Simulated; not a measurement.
{"series": "Reductive elimination of H–tBu from MH3(tBu), in the gas", "what_changes": "the central atom, M", "about": "These values are gathered from the members' own records, and the series may have further members that aren't given here. A pair of members is compared in the methods that have both. The methods disagree on it if two put it in opposite orders, each by more than any stated margin, and it's otherwise too close to tell if one is within that margin. Signs are counted likewise. A percentage is null where the mean size is within the margin. Agreement between methods doesn't show that they're right.", "quantities": [{"quantity": "the reaction's enthalpy at 298 K, in kJ/mol", "methods_and_checks": ["Single points, in Gaussian bases, on PBE0-D3(BJ) structures, with shared vibrational and spin–orbit terms. CCSD(T) is in a triple-zeta basis, with MP2's correction to quadruple zeta. A member may never have been made. The check that follows covers only the members that are marked as within it. On 16 measured enthalpies of reductive elimination (of H2, CH4, SiH4 or a halogen, mostly from groups 13 and 14), ωB97M-V is off by a mean of 11 kJ/mol (3.7%), and passes the marks that were set beforehand."], "members": [{"member": "SiH3(tBu)", "note": "It's within the check.", "ωB97M-V": 213.4, "PBE0-D3(BJ)": 227.7, "r²SCAN-D4": 233.5, "ωB97M(2)": 217.8, "CCSD(T)": 214.3}, {"member": "GeH3(tBu)", "ωB97M-V": 124.2, "PBE0-D3(BJ)": 137.6, "r²SCAN-D4": 144.0, "ωB97M(2)": 135.9, "CCSD(T)": 133.0}, {"member": "SnH3(tBu)", "note": "ωB97M-V's barrier is 25 kJ/mol above CCSD(T)'s 210 (both electronic), so the main value is unsure. Its own record has more doubts.", "ωB97M-V": 48.5, "PBE0-D3(BJ)": 53.1, "r²SCAN-D4": 55.0, "ωB97M(2)": 52.6, "CCSD(T)": 48.0}], "agreement": {"margin": 4.0, "all methods": {"on_each_member's_sign": {"agree": 3, "disagree": 0}, "on_each_pair's_order": {"agree": 3, "disagree": 0}}, "PBE0-D3(BJ) against ωB97M-V": {"on_each_member's_sign": {"agree": 3, "disagree": 0}, "on_each_pair's_order": {"agree": 3, "disagree": 0}, "mean_difference": 10.8, "mean_absolute_difference_as_percent_of_the_mean_size": 8.4, "mean_absolute_difference_in_changes_between_members_as_percent_of_their_mean_size": 5.9}, "r²SCAN-D4 against ωB97M-V": {"on_each_member's_sign": {"agree": 3, "disagree": 0}, "on_each_pair's_order": {"agree": 3, "disagree": 0}, "mean_difference": 15.5, "mean_absolute_difference_as_percent_of_the_mean_size": 12.0, "mean_absolute_difference_in_changes_between_members_as_percent_of_their_mean_size": 8.2}, "ωB97M(2) against ωB97M-V": {"on_each_member's_sign": {"agree": 3, "disagree": 0}, "on_each_pair's_order": {"agree": 3, "disagree": 0}, "mean_difference": 6.73, "mean_absolute_difference_as_percent_of_the_mean_size": 5.2, "mean_absolute_difference_in_changes_between_members_as_percent_of_their_mean_size": 4.6}, "CCSD(T) against ωB97M-V": {"on_each_member's_sign": {"agree": 3, "disagree": 0}, "on_each_pair's_order": {"agree": 3, "disagree": 0}, "mean_difference": 3.07, "mean_absolute_difference_as_percent_of_the_mean_size": 2.6, "mean_absolute_difference_in_changes_between_members_as_percent_of_their_mean_size": 5.6}}}, {"quantity": "the saddle point's enthalpy over the separate reactants at 298 K, in kJ/mol", "methods_and_checks": ["Single points, in Gaussian bases, on PBE0-D3(BJ) structures, with shared vibrational and spin–orbit terms. CCSD(T) is in a triple-zeta basis, with MP2's correction to quadruple zeta. A member may never have been made. The check that follows covers only the members that are marked as within it. A check on 9 measured activation energies (of β-hydride elimination from alkyls of B, Al and Ga, and of the decay of SiH4, Si2H6 and GeH4) missed its marks, as only 5 gave a saddle in PBE0. With ωB97M-V added for such saddles, 9 of the same cases give one, and ωB97M-V is off by a mean of 10 kJ/mol (6.3%), and most on Si2H6, whose saddle lies under its products. Its changes between like molecules are 83% off, and too few are clear for a verdict."], "members": [{"member": "SiH3(tBu)", "note": "It's within the check.", "ωB97M-V": 290.0, "PBE0-D3(BJ)": 273.3, "r²SCAN-D4": 263.6, "ωB97M(2)": 291.4, "CCSD(T)": 279.9}, {"member": "GeH3(tBu)", "note": "It's within the check.", "ωB97M-V": 249.3, "PBE0-D3(BJ)": 233.2, "r²SCAN-D4": 220.4, "ωB97M(2)": 250.1, "CCSD(T)": 234.0}, {"member": "SnH3(tBu)", "note": "ωB97M-V's barrier is 25 kJ/mol above CCSD(T)'s 210 (both electronic), so the main value is unsure. The DFT code warned of the saddle in r²SCAN-D4 (changed spin), so that method's value is less sure.", "ωB97M-V": 230.4, "PBE0-D3(BJ)": 208.6, "r²SCAN-D4": 193.0, "ωB97M(2)": 227.1, "CCSD(T)": 205.3}], "agreement": {"margin": 4.0, "all methods": {"on_each_member's_sign": {"agree": 3, "disagree": 0}, "on_each_pair's_order": {"agree": 3, "disagree": 0}}, "PBE0-D3(BJ) against ωB97M-V": {"on_each_member's_sign": {"agree": 3, "disagree": 0}, "on_each_pair's_order": {"agree": 3, "disagree": 0}, "mean_difference": -18.2, "mean_absolute_difference_as_percent_of_the_mean_size": 7.1, "mean_absolute_difference_in_changes_between_members_as_percent_of_their_mean_size": 9.6}, "r²SCAN-D4 against ωB97M-V": {"on_each_member's_sign": {"agree": 3, "disagree": 0}, "on_each_pair's_order": {"agree": 3, "disagree": 0}, "mean_difference": -30.9, "mean_absolute_difference_as_percent_of_the_mean_size": 12.0, "mean_absolute_difference_in_changes_between_members_as_percent_of_their_mean_size": 18.5}, "ωB97M(2) against ωB97M-V": {"on_each_member's_sign": {"agree": 3, "disagree": 0}, "on_each_pair's_order": {"agree": 3, "disagree": 0}, "mean_difference": -0.367, "mean_absolute_difference_as_percent_of_the_mean_size": 0.7, "mean_absolute_difference_in_changes_between_members_as_percent_of_their_mean_size": 7.9}, "CCSD(T) against ωB97M-V": {"on_each_member's_sign": {"agree": 3, "disagree": 0}, "on_each_pair's_order": {"agree": 3, "disagree": 0}, "mean_difference": -16.8, "mean_absolute_difference_as_percent_of_the_mean_size": 6.6, "mean_absolute_difference_in_changes_between_members_as_percent_of_their_mean_size": 25.2}}}]}